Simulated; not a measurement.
{"formula": "VBr3", "space_group": "P-1", "property": "band gap", "method": {"name": "HSE06, without phonons or spin–orbit coupling", "program": "dft", "known_error": "In our tests on 44 magnetic insulators of 3d metals, HSE06 missed the measured gap, mostly an edge of absorption, by 0.7 eV on average, and was usually too wide."}, "notes": ["HSE06 can hold up moments and open a false gap in a compound that is really a metal, as many with one d electron or a mixed valence are.", "Coordinates of k are in the reciprocal axes of the conventional cell.", "The remaining notes are on the crystal's structure and ground state.", "r²SCAN+U+rVV10 can choose the wrong magnetic order, or give one to a crystal that really has none.", "With a U, an order of the d orbitals can distort a crystal far more than it really does."], "caution": "The crystal's structure or ground state is in some doubt; see the notes after the results.", "structure": {"cell": {"a": 6.395, "b": 6.395, "c": 7.148, "alpha": 90.1, "beta": 116.46, "gamma": 118.97}, "sites": [["V", "2i", 0.1714, 0.3291, 0.0008], ["Br", "2i", 0.0097, 0.4313, 0.2367], ["Br", "2i", 0.3057, 0.08, 0.2385], ["Br", "2i", 0.3384, 0.2735, 0.7612]], "relaxed_in": "r²SCAN+U+rVV10 (U = 1 eV on V)", "starting_structure": "a calculated one from the Materials Cloud three-dimensional crystals database, as copied in the data set Massive Atomic Diversity"}, "values": {"band_gap_eV": 2.26, "gap_type": "direct", "valence_top_at": "zone-boundary point k = (0.5, −0.5, 0)", "conduction_bottom_at": "zone-boundary point k = (0.5, −0.5, 0)", "least_direct_gap_eV": 2.26, "sizes_of_the_largest_moments_within_atomic_spheres_μB": {"V": 1.84}}, "ground_state": {"method": "r²SCAN+U+rVV10", "program": "dft", "energy_above_hull_meV_per_atom": 0, "band_gap_eV": 0.99, "magnetic_order": "ferromagnetic", "kind_of_order_is_decided_in_this_method": false}, "notes_on_the_results": {"notes": ["Both edges belong to the majority spin.", "The conduction bands are as low at Γ, to within 0.01 eV.", "The remaining notes are on the crystal's structure and ground state.", "The crystal's relaxation began in space group R-3 with 8 atoms in the primitive cell, and didn't keep that symmetry.", "Only estimates put some other structures of this formula higher, so one may still be lower. They rest partly on a stored DFT result in the DFT code's r²SCAN+U, shifted by a fit to the scale of the DFT code's r²SCAN+U+rVV10, and partly on structures that a learned potential relaxed, and DFT didn't.", "The magnetic order is undecided, since the lowest states are too close to rank with confidence.", "The gap depends on the order: in r²SCAN+U+rVV10 and on the same k-points, another state, with opposed spins and no net moment, has a gap that is 0.31 eV wider."]}, "run_times": {"this_property": ["HSE06 single point with band energies (8 atoms, 48 k-points, bands at 8 k-points, spin-polarised): 53 s on 16 vCPUs (AMD EPYC)."]}}